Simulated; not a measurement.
{"formula": "Cu6Zn2Sn", "space_group": "C2/m", "property": "electric field gradients and quadrupole couplings", "method": {"name": "r²SCAN", "program": "dft", "known_error": "In our tests on 74 crystals, 83 quadrupole couplings of various elements lay typically 10% from the measured ones, and within 25% four times in five, though small ones can be far off."}, "notes": ["The gradients are for atoms at rest. Vzz is the tensor's principal value of largest size. A coupling is the size of eQVzz/h, for the isotope's tabulated quadrupole moment Q (Stone, IAEA, INDC(NDS)-0833, 2021). A site's number counts its element's sites in the structure's order.", "Spin–orbit coupling is left out, which can move the gradients at and beside Sn. In our tests it moved some heavy elements' by next to nothing, and Bi's in Bi₂Se₃ by over half.", "The remaining notes are on the crystal's structure and ground state.", "r²SCAN puts grey tin, the reference for Sn, about 0.1 eV per atom too far below white tin, the metal (against the real difference in Mehl et al., arXiv:2010.07168). So a metal's formation energy can be about 0.1 eV too high for each Sn atom, as our fit to measured intermetallics also finds, with a wide scatter. That changes its energy above the hull only where elemental Sn is a competing phase."], "caution": "Some of these results are doubtful; see the notes after them.", "structure": {"cell": {"a": 8.143, "b": 3.769, "c": 8.065, "beta": 106.19}, "sites": [["Cu", "4i", 0.0036, 0, 0.345], ["Cu", "4i", 0.3355, 0, 0.1317], ["Cu", "4i", 0.3385, 0, 0.4469], ["Zn", "4i", 0.3207, 0, 0.7469], ["Sn", "2a", 0, 0, 0]], "relaxed_in": "r²SCAN", "starting_structure": "a calculated one from the Alexandria database"}, "values": {"sites": {"Cu1": {"Vzz_1e21_V_per_m2": 1.39, "asymmetry": 0.41, "Vzz_axis": "at 27° to its shortest bond (to Cu)", "isotope": "63Cu", "quadrupole_coupling_size_MHz": 7.4, "highest_NQR_line_MHz": 3.8}, "Cu2": {"Vzz_1e21_V_per_m2": -1.15, "asymmetry": 0.95, "Vzz_axis": "at 33° to its shortest bond (to Cu)", "isotope": "63Cu", "quadrupole_coupling_size_MHz": 6.09, "highest_NQR_line_MHz": 3.47}, "Cu3": {"Vzz_1e21_V_per_m2": 0.67, "asymmetry": 0.41, "Vzz_axis": "along its bonds to Cu and Zn", "isotope": "63Cu", "quadrupole_coupling_size_MHz": 3.56, "highest_NQR_line_MHz": 1.83}, "Zn": {"Vzz_1e21_V_per_m2": 1.59, "asymmetry": 0.32, "isotope": "67Zn", "quadrupole_coupling_size_MHz": 4.7, "highest_NQR_line_MHz": 1.38}, "Sn": {"Vzz_1e21_V_per_m2": -7.35, "asymmetry": 0.29}}}, "ground_state": {"method": "r²SCAN", "program": "dft", "energy_above_hull_meV_per_atom": 79, "magnetic_order": "none"}, "notes_on_the_results": {"notes": ["At Cu3, a coarser mesh of k-points changes the gradient by 11%.", "By Löwdin's projections, Cu1's d orbitals hold 9.80 electrons, and dxy + dx²−y² − (dxz + dyz)/2 − dz² is +0.01, with z along the axis of Vzz; Cu2's d orbitals hold 9.79 electrons, and dxy + dx²−y² − (dxz + dyz)/2 − dz² is −0.02, with z along the axis of Vzz; Cu3's d orbitals hold 9.81 electrons, and dxy + dx²−y² − (dxz + dyz)/2 − dz² is +0.01, with z along the axis of Vzz. These counts move charge from anions to cations, so they compare only between sites with like neighbours, and to about 0.03 electron. A positive imbalance makes Vzz more positive, but uneven p orbitals, which aren't counted, often outweigh it.", "At Zn and Sn, a coarser mesh of k-points may change the gradient by up to a quarter, or by 0.04 × 10²¹ V/m² where it is small.", "Where the asymmetry is near 1, Vzz's sign and axis say little."]}, "run_times": {"this_property": ["r²SCAN single point with electric field gradients, 2 runs (9 atoms): 38 s (1,600 k-points) and 64 s (3,630 k-points) on 16 vCPUs (AMD EPYC).", "r²SCAN single point (9 atoms, 768 k-points): 20 s on 16 vCPUs (AMD EPYC).", "Together these used 33 vCPU-minutes."]}}